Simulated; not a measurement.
{"series": "Core levels after adsorption of compounds of Hf on bare Si₀.₅Ge₀.₅(100), with buckled dimers (p(2×2))", "what_changes": "the ligands", "about": "These values are gathered from the members' own records, and the series may have further members that aren't given here. A pair of members is compared in the methods that have both. The methods disagree on it if two put it in opposite orders, each by more than any stated margin, and it's otherwise too close to tell if one is within that margin. Signs are counted likewise. A percentage is null where the mean size is within the margin. Agreement between methods doesn't show that they're right.", "quantities": [{"quantity": "Hf 4f7/2 binding energy from the clean face's vacuum level, in eV", "methods_and_checks": ["Plane-wave PAW DFT in VASP 6.6.1, as the difference of total energies with and without a core hole, corrected on a surface for the hole's periodic images. Each functional takes the same structure, which r²SCAN+rVV10 in our DFT code relaxed, mostly from a learned potential's proposal. Each element's binding energies are tied to one measured line, so the functionals' agreement on their size shows little, and it's their changes between members that test them. The runs have a frozen core, and on our test molecules r²SCAN's 2p shifts of Al, Si, P and S were on average 6 to 7% larger than all-electron PySCF's, by up to 0.6 eV, and some metals' were off by as large a share or more. A small shift whose initial- and final-state parts nearly cancel can be off by a larger one. A member with unlike atoms of an element gives the sort that its note names. Unless the quantity names an element, that atom can be of another element from one member to the next, as the one that binds comes first. Outside metals each face has its own zero, its vacuum level, so a change of binding energy between faces includes that of their potentials, and spectra wouldn't show it as it stands. Members can differ in their site and coverage, and their own records have the known errors."], "members": [{"member": "HfCl4", "note": "4f7/2 of Hf in HfCl4, bonded to 4 Cl, and to 2 Ge of the surface; its own record has a doubt; its sort is unchecked against measurements. Its energy was slow to settle, probably as electrons drifted into a level that the hole pulls down, so every functional's value may include some or all of that transfer.", "r²SCAN": 22.11, "HSE06": 22.11, "PBEsol": 21.65}, {"member": "Hf(NMe2)4", "note": "4f7/2 of Hf in Hf(NMe2)4, bonded to 4 N, and to 2 Ge of the surface; its own record has a doubt; its sort is unchecked against measurements. Its energy was slow to settle, probably as electrons drifted into a level that the hole pulls down, so every functional's value may include some or all of that transfer.", "HSE06": 20.81, "PBEsol": 20.43}, {"member": "HfCp(NMe2)3", "note": "4f7/2 of Hf in HfCp(NMe2)3, bonded to 3 N and 5 C, and to Ge of the surface; its own record has a doubt; its sort is unchecked against measurements. Its energy was slow to settle, probably as electrons drifted into a level that the hole pulls down, so every functional's value may include some or all of that transfer.", "HSE06": 21.58, "PBEsol": 21.24}]}, {"quantity": "shift of the named atom's line from the free molecule's, in eV", "methods_and_checks": ["Plane-wave PAW DFT in VASP 6.6.1, as the difference of total energies with and without a core hole, corrected on a surface for the hole's periodic images. Each functional takes the same structure, which r²SCAN+rVV10 in our DFT code relaxed, mostly from a learned potential's proposal. Each element's binding energies are tied to one measured line, so the functionals' agreement on their size shows little, and it's their changes between members that test them. The runs have a frozen core, and on our test molecules r²SCAN's 2p shifts of Al, Si, P and S were on average 6 to 7% larger than all-electron PySCF's, by up to 0.6 eV, and some metals' were off by as large a share or more. A small shift whose initial- and final-state parts nearly cancel can be off by a larger one. A member with unlike atoms of an element gives the sort that its note names. Unless the quantity names an element, that atom can be of another element from one member to the next, as the one that binds comes first. Outside metals each face has its own zero, its vacuum level, so a change of binding energy between faces includes that of their potentials, and spectra wouldn't show it as it stands. Members can differ in their site and coverage, and their own records have the known errors."], "members": [{"member": "HfCl4", "note": "4f7/2 of Hf in HfCl4, bonded to 4 Cl, and to 2 Ge of the surface; counted from free HfCl4's Hf bonded to 4 Cl; its own record has a doubt; its sort is unchecked against measurements. Its energy was slow to settle, probably as electrons drifted into a level that the hole pulls down, so every functional's value may include some or all of that transfer.", "r²SCAN": -2.16, "HSE06": -2.16, "PBEsol": -2.24}, {"member": "Hf(NMe2)4", "note": "4f7/2 of Hf in Hf(NMe2)4, bonded to 4 N, and to 2 Ge of the surface; counted from free Hf(NMe2)4's Hf bonded to 4 N; its own record has a doubt; its sort is unchecked against measurements. Its energy was slow to settle, probably as electrons drifted into a level that the hole pulls down, so every functional's value may include some or all of that transfer.", "HSE06": 0.62, "PBEsol": 0.51}, {"member": "HfCp(NMe2)3", "note": "4f7/2 of Hf in HfCp(NMe2)3, bonded to 3 N and 5 C, and to Ge of the surface; counted from free HfCp(NMe2)3's Hf bonded to 3 N and 5 C; its own record has a doubt; its sort is unchecked against measurements. Its energy was slow to settle, probably as electrons drifted into a level that the hole pulls down, so every functional's value may include some or all of that transfer.", "HSE06": 1.19, "PBEsol": 1.07}]}, {"quantity": "shift from the substrate's own line, of a surface atom that the species has changed, in eV", "methods_and_checks": ["Plane-wave PAW DFT in VASP 6.6.1, as the difference of total energies with and without a core hole, corrected on a surface for the hole's periodic images. Each functional takes the same structure, which r²SCAN+rVV10 in our DFT code relaxed, mostly from a learned potential's proposal. Each element's binding energies are tied to one measured line, so the functionals' agreement on their size shows little, and it's their changes between members that test them. The runs have a frozen core, and on our test molecules r²SCAN's 2p shifts of Al, Si, P and S were on average 6 to 7% larger than all-electron PySCF's, by up to 0.6 eV, and some metals' were off by as large a share or more. A small shift whose initial- and final-state parts nearly cancel can be off by a larger one. A member with unlike atoms of an element gives the sort that its note names. Unless the quantity names an element, that atom can be of another element from one member to the next, as the one that binds comes first. Outside metals each face has its own zero, its vacuum level, so a change of binding energy between faces includes that of their potentials, and spectra wouldn't show it as it stands. Members can differ in their site and coverage, and their own records have the known errors."], "members": [{"member": "HfCl4", "note": "2p3/2 of surface Si bonded to Si and 2 Ge, and to Cl of the species; its sort is unchecked against measurements", "r²SCAN": 0.67, "HSE06": 0.74, "PBEsol": 0.6}, {"member": "Hf(NMe2)4", "note": "2p3/2 of surface Si bonded to 2 Si and Ge, and to N of the species; its sort is unchecked against measurements", "r²SCAN": 0.46, "HSE06": 0.5, "PBEsol": 0.39}, {"member": "HfCp(NMe2)3", "note": "2p3/2 of surface Si bonded to 3 Ge, and to N of the species; its own record has a doubt; its sort is unchecked against measurements", "r²SCAN": 0.43, "HSE06": 0.44, "PBEsol": 0.38}], "agreement": {"margin": 0.1, "all methods": {"on_each_member's_sign": {"agree": 3, "disagree": 0}, "on_each_pair's_order": {"agree": 2, "disagree": 0, "too_close_to_tell": 1}}, "HSE06 against r²SCAN": {"on_each_member's_sign": {"agree": 3, "disagree": 0}, "on_each_pair's_order": {"agree": 2, "disagree": 0, "too_close_to_tell": 1}, "mean_difference": 0.04, "mean_absolute_difference_as_percent_of_the_mean_size": 7.7, "mean_absolute_difference_in_changes_between_members_as_percent_of_their_mean_size": 25.0}, "PBEsol against r²SCAN": {"on_each_member's_sign": {"agree": 3, "disagree": 0}, "on_each_pair's_order": {"agree": 2, "disagree": 0, "too_close_to_tell": 1}, "mean_difference": -0.0633, "mean_absolute_difference_as_percent_of_the_mean_size": 12.2, "mean_absolute_difference_in_changes_between_members_as_percent_of_their_mean_size": 8.3}}}, {"quantity": "N 1s binding energy from the clean face's vacuum level, in eV", "methods_and_checks": ["Plane-wave PAW DFT in VASP 6.6.1, as the difference of total energies with and without a core hole, corrected on a surface for the hole's periodic images. Each functional takes the same structure, which r²SCAN+rVV10 in our DFT code relaxed, mostly from a learned potential's proposal. Each element's binding energies are tied to one measured line, so the functionals' agreement on their size shows little, and it's their changes between members that test them. The runs have a frozen core, and on our test molecules r²SCAN's 2p shifts of Al, Si, P and S were on average 6 to 7% larger than all-electron PySCF's, by up to 0.6 eV, and some metals' were off by as large a share or more. A small shift whose initial- and final-state parts nearly cancel can be off by a larger one. A member with unlike atoms of an element gives the sort that its note names. Unless the quantity names an element, that atom can be of another element from one member to the next, as the one that binds comes first. Outside metals each face has its own zero, its vacuum level, so a change of binding energy between faces includes that of their potentials, and spectra wouldn't show it as it stands. Members can differ in their site and coverage, and their own records have the known errors."], "members": [{"member": "Hf(NMe2)4", "note": "1s of N in Hf(NMe2)4, bonded to 2 C and Hf, and to Si of the surface; its sort is unchecked against measurements", "r²SCAN": 404.26, "HSE06": 404.29, "PBEsol": 404.28}, {"member": "HfCp(NMe2)3", "note": "1s of N in HfCp(NMe2)3, bonded to 2 C and Hf, and to Si of the surface; its own record has a doubt; its sort is unchecked against measurements", "r²SCAN": 404.37, "HSE06": 404.39, "PBEsol": 404.4}], "agreement": {"margin": 0.1, "all methods": {"on_each_member's_sign": {"agree": 2, "disagree": 0}, "on_each_pair's_order": {"agree": 0, "disagree": 0, "too_close_to_tell": 1}}, "HSE06 against r²SCAN": {"on_each_member's_sign": {"agree": 2, "disagree": 0}, "on_each_pair's_order": {"agree": 0, "disagree": 0, "too_close_to_tell": 1}, "mean_difference": 0.025, "mean_absolute_difference_as_percent_of_the_mean_size": 0.0, "mean_absolute_difference_in_changes_between_members_as_percent_of_their_mean_size": 9.1}, "PBEsol against r²SCAN": {"on_each_member's_sign": {"agree": 2, "disagree": 0}, "on_each_pair's_order": {"agree": 1, "disagree": 0}, "mean_difference": 0.025, "mean_absolute_difference_as_percent_of_the_mean_size": 0.0, "mean_absolute_difference_in_changes_between_members_as_percent_of_their_mean_size": 9.1}}}, {"quantity": "C 1s binding energy from the clean face's vacuum level, in eV", "methods_and_checks": ["Plane-wave PAW DFT in VASP 6.6.1, as the difference of total energies with and without a core hole, corrected on a surface for the hole's periodic images. Each functional takes the same structure, which r²SCAN+rVV10 in our DFT code relaxed, mostly from a learned potential's proposal. Each element's binding energies are tied to one measured line, so the functionals' agreement on their size shows little, and it's their changes between members that test them. The runs have a frozen core, and on our test molecules r²SCAN's 2p shifts of Al, Si, P and S were on average 6 to 7% larger than all-electron PySCF's, by up to 0.6 eV, and some metals' were off by as large a share or more. A small shift whose initial- and final-state parts nearly cancel can be off by a larger one. A member with unlike atoms of an element gives the sort that its note names. Unless the quantity names an element, that atom can be of another element from one member to the next, as the one that binds comes first. Outside metals each face has its own zero, its vacuum level, so a change of binding energy between faces includes that of their potentials, and spectra wouldn't show it as it stands. Members can differ in their site and coverage, and their own records have the known errors."], "members": [{"member": "Hf(NMe2)4", "note": "1s of C in Hf(NMe2)4, bonded to 3 H and N; its sort is unchecked against measurements", "r²SCAN": 290.9, "HSE06": 290.85, "PBEsol": 290.8}, {"member": "HfCp(NMe2)3", "note": "1s of C in HfCp(NMe2)3, bonded to 3 H and N; its own record has a doubt; its sort is unchecked against measurements", "r²SCAN": 290.85, "HSE06": 290.83, "PBEsol": 290.69}], "agreement": {"margin": 0.1, "all methods": {"on_each_member's_sign": {"agree": 2, "disagree": 0}, "on_each_pair's_order": {"agree": 0, "disagree": 0, "too_close_to_tell": 1}}, "HSE06 against r²SCAN": {"on_each_member's_sign": {"agree": 2, "disagree": 0}, "on_each_pair's_order": {"agree": 0, "disagree": 0, "too_close_to_tell": 1}, "mean_difference": -0.035, "mean_absolute_difference_as_percent_of_the_mean_size": 0.0, "mean_absolute_difference_in_changes_between_members_as_percent_of_their_mean_size": null}, "PBEsol against r²SCAN": {"on_each_member's_sign": {"agree": 2, "disagree": 0}, "on_each_pair's_order": {"agree": 0, "disagree": 0, "too_close_to_tell": 1}, "mean_difference": -0.13, "mean_absolute_difference_as_percent_of_the_mean_size": 0.0, "mean_absolute_difference_in_changes_between_members_as_percent_of_their_mean_size": null}}}]}